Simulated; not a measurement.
{"formula": "Ga2SbAs", "space_group": "I-42d", "property": "point defect", "of": {"defect": "C on As's site"}, "method": {"name": "r²SCAN+rVV10 supercell at one k-point, searched from several starting structures in PBEsol, corrected for its size, and set against HSE06's band edges", "program": "VASP 6.6.1, with our DFT code for the band edges and the permittivity, and pydefect 0.10.1 for the correction", "known_error": "Twenty-four acceptors' levels were 0.26 eV from measured ones on average, and mostly too deep; formation energies were 0.5 eV off for Schottky and Frenkel pairs, nearly all in halides, and a like calculation of neutral oxygen vacancies was 0.8 eV off."}, "notes": ["Charges from +1 to −1 were calculated, in a supercell of 48 atoms whose images lie 11.0 Å apart. There, at one mean-value k-point, away from Γ, VASP relaxed eight defect structures with PBEsol, and then, with r²SCAN+rVV10, the best at each charge that the defect held. A relaxation stops, often at its first step in the second functional, once it is predicted to gain under 4 meV more in the first or 8 meV in the second, and that gain is counted. One that runs out of steps may have up to 50 meV left. The size correction (after Kumagai and Oba) uses a static permittivity of 15.0 to 15.2 by axis.", "Only the nearest neighbours are listed, so longer bonds may be left out.", "The remaining notes are on the crystal's structure and ground state.", "Without spin–orbit coupling, a narrow gap in r²SCAN+rVV10 of a compound of Sb, Te, Hg or Tl can be too wide as well as too narrow.", "With spin–orbit coupling a gap in r²SCAN+rVV10 is usually too narrow, so it needn't be nearer the real one than the gap without."], "caution": "Some of these results are doubtful; see the notes after them.", "structure": {"cell": {"a": 5.88, "c": 11.717}, "sites": [["Ga", "8d", 0.2749, 0.25, 0.125], ["Sb", "4a", 0, 0, 0], ["As", "4b", 0, 0, 0.5]], "relaxed_in": "r²SCAN+rVV10", "starting_structure": "a calculated one from the Alexandria database"}, "values": {"host_band_gap_eV": 1.07, "stable_charges": [0, -1], "transition_levels": [{"charges": "0/-1", "above_valence_band_eV": 0.01, "below_conduction_band_eV": 1.05, "kind": "shallow acceptor"}], "formation_energy_with_fermi_level_at_valence_band_top_eV": {"0": 1.99, "-1": 2.0}, "formation_energy_with_fermi_level_in_mid_gap_eV": 1.47, "growth_for_these_energies": {"favours_the_defect": "most", "chemical_potentials_from_elements_at_0_K_eV": {"C": 0.0, "As": -0.88}, "in_equilibrium_with": ["the phases into which the crystal would decompose, in its place", "elemental C", "elemental Ga", "solid GaSb from the Materials Project"]}}, "ground_state": {"method": "r²SCAN+rVV10", "program": "our DFT code", "energy_above_hull_meV_per_atom": 17, "magnetic_order": "none"}, "notes_on_the_results": {"notes": ["Aligned by the mean electrostatic potential, HSE06's valence-band top lies 0.14 eV below r²SCAN+rVV10's, and its conduction-band bottom 0.25 eV above r²SCAN+rVV10's, whose gap is 0.68 eV with the supercell's settings. These values leave out spin–orbit coupling, which narrows the ground state's gap by 0.15 eV. Unless it is said below, a deep level stays put while those edges move, so its depth changes by that edge's shift.", "The level (0/−1) is shallow: no deeper state of its hole was found by a search that began in PBEsol, and a hydrogen-like model with a calculated band mass of 0.25 free-electron masses binds it by roughly 0.015 eV.", "At a charge of −1, it has 4 Ga at 2.05 Å, where As had 4 Ga at 2.46 Å.", "These energies put the crystal 17 meV per atom above its competing phases of other formulas, which is within the functional's error, so it is taken as level with them, which narrows the chemical potentials' range or fixes them.", "With the Fermi level at the valence-band top, the formation energy is 4.72 eV at a charge of +1. By these runs that charge is never stable, and in a larger cell the defect may not keep it."]}, "run_times": {"this_property": ["Our DFT code, r²SCAN single point, 2 runs (8 atoms): 12 s (200 k-points) and 13 s (75 k-points) on 4 vCPUs.", "Our DFT code, r²SCAN single point with band energies, 3 runs (8 atoms): from 8 s (5×5×5 k-mesh, bands at 4 k-points) to 15 s (147 k-points, bands at 3 k-points) on 4 vCPUs (Intel Xeon), summing to 37 s.", "Our DFT code, HSE06 single point with band energies (8 atoms, 75 k-points, bands at 2 k-points): 61 s on 16 vCPUs (AMD EPYC).", "Our DFT code, r²SCAN DFPT Γ-point phonons, permittivity and Born charges with their ground state (8 atoms, 200 k-points, further k-points of its own for the field's response): 78 s on 16 vCPUs (AMD EPYC).", "pydefect, finite-size charge corrections, 7 runs: 2 to 3 s each on 4 vCPUs, summing to 16 s.", "Its runs, timed or not, include those on the perfect crystal, and any on an element, but not those behind its hull of competing phases."]}}